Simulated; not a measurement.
{"formula": "TiFeCuGa", "space_group": "F-43m", "property": "Bader charges", "method": {"name": "r²SCAN, with Bader's analysis of the density", "program": "our DFT code", "known_error": "In our tests on over 100 crystals, our DFT code's and VASP's mean charges of an element differed by 0.01 e in the median, and by about 0.3 e at most, in perchlorates, where our DFT code's match a calculation with all the electrons."}, "notes": ["A Bader charge is not an oxidation state: in a salt it's usually smaller, and in an alloy it also counts how the atoms share the space.", "Our own script averages the atoms' charges, and gives any maximum of the density on a bond between two like atoms of a non-metal or metalloid to those atoms.", "Electrons between the atoms, as in an electride, count as an atom's unless the density has a maximum there.", "The remaining notes are on the crystal's structure and ground state.", "r²SCAN puts the magnetic metals Cr, Fe and Co too low in energy beside many of their compounds, so one that has been made can seem unstable, most of all where that element is among its competing phases.", "r²SCAN can give a metal moments that are too large, or that the real one lacks, and can choose the wrong order."], "caution": "The crystal's structure or ground state is in some doubt; see the notes after the results.", "structure": {"cell": {"a": 5.944}, "sites": [["Ti", "4a", 0, 0, 0], ["Fe", "4c", 0.25, 0.25, 0.25], ["Cu", "4d", 0.75, 0.75, 0.75], ["Ga", "4b", 0.5, 0.5, 0.5]], "relaxed_in": "r²SCAN", "starting_structure": "a calculated one from the Open Quantum Materials Database"}, "values": {"mean_charges_e": {"Ti": 1.28, "Fe": -0.51, "Cu": -0.57, "Ga": -0.21}, "mean_basin_volumes_Å3": {"Ti": 10.0, "Fe": 14.2, "Cu": 13.8, "Ga": 14.5}}, "ground_state": {"method": "r²SCAN", "program": "our DFT code", "energy_above_hull_meV_per_atom": 64, "magnetic_order": "antiferromagnetic"}, "notes_on_the_results": {"notes": ["The remaining notes are on the crystal's structure and ground state.", "In its magnetic order, a distortion strains the crystal by up to 0.3%, which is averaged out in the structure that is given."]}, "run_times": {"this_property": ["Our DFT code, r²SCAN single point with Bader charges (8 atoms, 810 k-points, spin-polarised): 3.6 min on 4 vCPUs (Intel Xeon)."]}}